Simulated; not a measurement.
{"material": "amorphous SiO₂/largely crystalline HfO₂ with an oxide layer of 75% Pm and 25% W", "family": "dipole layers between amorphous silica and largely crystalline hafnia", "design": {"dopant": "W", "codopant": "Pm", "share": 75}, "added_cations_1e14_per_cm2": {"Pm": 5.44, "W": 1.81}, "method": "Learned potentials made this structure. NEP89 quenched the two films, and PET-MAD relaxed them, and then, with every mass set to 25 u, melted the middle of the stack at 5000 K, held it at 3200 K for 4.5 ps, cooled it to 1400 K in 9 ps and then to 100 K, and relaxed it. r²SCAN in our DFT code at 500 eV (PAW, Γ point, dipole correction) then relaxed it for up to 12 steps, towards 0.12 eV/Å. Atoms tagged 0 stayed where the potentials put them, and those tagged 2 moved as one body. The undoped stacks' and crystalline oxides' values were calculated beforehand in our DFT code, with the same PAW files. A threshold shift is the vacuum step of a blank, which is the same stack with a layer of HfO₂, less this stack's. The learned potential is poor for open 4f shells, so it melted La in place of Pm, and only the DFT relaxation tells the two apart. There Pm is trivalent, with its 4f electrons held in the core, so their levels are left out of the gap.", "check_against_measurements": "This method missed its check: for six elements, differences between mean shifts were 0.32 V off, where 0.25 was allowed and predicting no change gives 0.44. That supports a large change's direction, and not its size. The other quantities are unchecked. No measured shift was compared for Pm. No measured shift was compared for W.", "limits": "There is no silicon channel, gate metal or fixed charge, and the layer was put at the interface by hand. The potentials have no explicit long-range electrostatics. PET-MAD's energies favour large dipoles more than r²SCAN's do, so it probably exaggerates differences between layers. The slab's free faces can set its gap. The melt's height is fixed by an assumed volume for each oxide, which the added thickness mostly repeats.", "note": "This is one small glass. Its step scatters from glass to glass by 0.6 to 1.2 V, depending on the layer, so only the mean of many is a prediction. A state's shares are as our DFT code divides it among the atoms, and another division would give other shares.", "caution": "Some of these results are doubtful; see the notes after them.", "zero_of_the_shifts": "The blank only adds HfO₂ to HfO₂, which should shift nothing, yet its vacuum step lies 0.26 ± 0.05 V from that of the stack with no layer, for an unknown cause. So the zero of these shifts is unsure by about that much, and those from the blank were mostly more negative than the measured ones.", "threshold_shift_of_all_cells_V": {"mean": -0.418, "standard_error": 0.075, "cells": 128, "mean_from_the_stack_with_no_layer": -0.153}, "r2SCAN": {"vacuum_step_hafnia_less_silica_eV": 0.439, "slab_gap_eV": 2.833, "highest_filled_state_shares": {"Si": 0.0, "O": 0.95, "Hf": 0.05, "Pm": 0.0, "W": 0.0}, "lowest_empty_state_shares": {"Si": 0.0, "O": 0.4, "Hf": 0.04, "Pm": 0.03, "W": 0.53}, "threshold_shift_V": -1.967, "largest_force_left_eV_per_angstrom": 0.405, "dopants": {"Pm": {"effective_coordination_number": 5.46, "oxygen_bond_angstrom": 2.351, "share_of_its_oxygens_on_Si": 0.37, "share_of_its_oxygens_on_Hf": 0.56}, "W": {"effective_coordination_number": 5.28, "oxygen_bond_angstrom": 1.881, "share_of_its_oxygens_on_Si": 0.0, "share_of_its_oxygens_on_Hf": 0.6}}, "Si_O_Si_bridges": 44, "oxygens_on_one_Si": 8, "O_O_bonds": 0}, "structure_from_the_learned_potentials": {"cell_angstrom": [10.5, 10.5, 30.0], "elements": "Si O O O O O O O O O Si O Si O O Si Si Si O O O O Si O O O O O Si O O Si O O O Si Si O O O O O O O O Si O Si O O Si Si Si O Si Si Si Si O O Si O O Si O O O Si O O Si O O O Hf Hf Hf O O Hf Hf O O O O Hf O O O Hf O O Hf O O O Hf O O Hf Hf Hf O Hf O O O O Hf O Hf O O O Hf Hf O O O O Hf O Hf O Hf O O O O Hf O O O O O O O Hf O O O O Hf Hf O O O O Pm W Pm O W O O O Pm Pm Pm O O Pm O O O O O", "tags": "10111111100010110000100100100100111111000100100010111111100011001100011121121111111122221112121212122121122122222111212221212212122211211121122211111111111111111111111", "positions_angstrom": [[6.55, 3.858, 11.516], [1.604, 3.578, 8.76], [9.214, 1.152, 10.025], [2.668, 3.265, 11.183], [6.719, 4.8, 12.795], [7.867, 9.559, 9.703], [5.817, 10.106, 13.597], [6.18, 4.596, 10.116], [5.437, 9.61, 10.94], [5.848, 6.997, 9.123], [1.526, 3.075, 7.227], [8.261, 9.441, 5.496], [9.502, 2.924, 12.008], [1.726, 1.472, 7.162], [10.185, 6.624, 12.11], [1.024, 6.823, 11.27], [8.939, 3.014, 6.142], [4.393, 4.19, 7.169], [9.164, 0.213, 7.619], [5.529, 4.785, 6.11], [3.867, 1.097, 10.44], [5.599, 0.946, 6.324], [9.341, 0.075, 6.001], [9.482, 9.355, 11.572], [7.541, 5.536, 7.68], [2.897, 3.779, 6.563], [4.918, 4.05, 15.536], [0.413, 10.182, 5.739], [8.28, 0.438, 8.939], [2.255, 7.24, 12.276], [4.138, 5.215, 8.402], [7.196, 8.347, 6.128], [0.012, 3.446, 10.861], [7.238, 8.222, 12.081], [1.003, 0.03, 10.415], [10.081, 0.298, 11.118], [1.572, 9.23, 9.59], [5.334, 2.79, 11.8], [1.435, 9.415, 7.979], [3.192, 10.084, 6.091], [8.231, 4.339, 5.439], [10.078, 1.373, 12.356], [5.116, 2.912, 7.865], [6.744, 0.899, 8.654], [8.328, 7.076, 9.973], [7.1, 5.345, 6.12], [7.702, 2.66, 7.166], [7.386, 6.855, 8.624], [3.085, 9.068, 10.106], [7.171, 6.848, 5.44], [1.457, 3.921, 10.314], [5.046, 5.698, 9.666], [3.796, 2.178, 11.65], [7.954, 2.991, 11.473], [4.296, 10.124, 9.927], [8.278, 8.502, 10.825], [5.814, 9.036, 12.412], [1.708, 10.411, 6.723], [7.702, 8.119, 7.657], [9.097, 1.572, 5.35], [3.684, 5.031, 15.115], [3.839, 5.491, 13.532], [4.488, 10.1, 8.32], [6.295, 1.896, 7.463], [0.798, 7.912, 10.072], [3.445, 1.716, 13.144], [5.653, 8.899, 6.146], [4.717, 10.113, 6.711], [10.487, 3.394, 6.653], [1.52, 5.505, 10.488], [3.762, 6.653, 12.425], [4.233, 6.093, 10.985], [4.664, 5.952, 24.65], [6.403, 2.573, 21.022], [7.575, 4.237, 20.466], [6.103, 9.455, 23.123], [10.279, 0.574, 20.414], [9.704, 3.718, 13.39], [3.586, 9.368, 20.503], [7.082, 0.778, 20.313], [2.42, 7.747, 20.565], [10.395, 0.364, 18.425], [8.821, 1.971, 20.184], [5.326, 9.218, 17.054], [2.222, 5.954, 24.598], [0.853, 2.454, 23.118], [9.915, 9.454, 24.649], [4.988, 0.705, 22.832], [8.798, 9.789, 20.738], [2.308, 6.273, 17.66], [1.137, 2.185, 20.903], [10.237, 7.704, 22.835], [5.102, 9.118, 19.071], [4.989, 7.703, 22.836], [7.103, 9.811, 18.813], [10.238, 4.205, 22.834], [10.181, 6.021, 19.313], [2.222, 2.454, 24.591], [1.208, 4.724, 18.746], [8.769, 4.202, 24.227], [6.106, 2.454, 23.128], [5.05, 5.88, 19.485], [9.915, 5.953, 24.649], [7.794, 8.056, 20.428], [0.906, 5.887, 21.029], [4.988, 4.202, 22.835], [2.264, 0.701, 22.636], [6.227, 9.383, 21.039], [0.854, 5.954, 23.123], [2.223, 9.457, 24.596], [3.516, 4.201, 24.224], [7.474, 2.456, 24.605], [7.516, 4.199, 22.642], [5.132, 1.077, 16.118], [2.304, 4.279, 20.429], [6.852, 0.184, 16.931], [7.516, 0.709, 22.643], [1.112, 9.604, 20.984], [7.515, 7.703, 22.642], [4.664, 9.453, 24.647], [3.516, 0.702, 24.221], [8.7, 6.23, 20.677], [6.103, 5.952, 23.125], [2.38, 1.028, 18.548], [3.518, 7.702, 24.225], [7.473, 9.457, 24.596], [6.288, 7.442, 19.188], [2.266, 4.205, 22.637], [2.526, 9.252, 17.27], [8.768, 7.703, 24.226], [9.917, 2.452, 24.647], [10.237, 0.703, 22.831], [9.032, 7.679, 18.523], [3.636, 2.789, 20.333], [4.664, 2.451, 24.65], [3.474, 5.91, 20.825], [1.236, 7.454, 19.04], [3.036, 0.883, 20.557], [7.474, 5.955, 24.598], [7.015, 1.72, 18.3], [6.233, 5.7, 21.086], [2.266, 7.703, 22.641], [0.853, 9.454, 23.122], [8.769, 0.703, 24.226], [0.328, 6.556, 16.978], [0.496, 1.775, 16.405], [4.714, 7.902, 12.925], [6.257, 4.369, 18.902], [5.979, 2.238, 14.385], [9.498, 7.998, 16.738], [4.78, 2.706, 18.069], [8.187, 9.234, 16.45], [1.434, 0.197, 17.172], [0.236, 9.27, 16.326], [2.348, 0.535, 15.541], [8.779, 6.953, 15.461], [1.4, 2.406, 14.364], [9.169, 2.506, 17.65], [8.628, 5.899, 13.452], [7.763, 1.629, 15.761], [2.302, 4.191, 15.293], [4.0, 9.407, 15.315], [3.46, 6.435, 15.971], [4.923, 0.691, 19.527], [3.613, 4.795, 18.422], [3.75, 7.416, 18.792], [8.992, 4.405, 18.933]]}, "structure_after_r2SCAN": {"cell_angstrom": [10.5, 10.5, 30.0], "elements": "Si O O O O O O O O O Si O Si O O Si Si Si O O O O Si O O O O O Si O O Si O O O Si Si O O O O O O O O Si O Si O O Si Si Si O Si Si Si Si O O Si O O Si O O O Si O O Si O O O Hf Hf Hf O O Hf Hf O O O O Hf O O O Hf O O Hf O O O Hf O O Hf Hf Hf O Hf O O O O Hf O Hf O O O Hf Hf O O O O Hf O Hf O Hf O O O O Hf O O O O O O O Hf O O O O Hf Hf O O O O Pm W Pm O W O O O Pm Pm Pm O O Pm O O O O O", "tags": "10111111100010110000100100100100111111000100100010111111100011001100011121121111111122221112121212122121122122222111212221212212122211211121122211111111111111111111111", "positions_angstrom": [[6.486, 3.841, 11.565], [1.604, 3.578, 8.76], [9.227, 1.145, 10.006], [2.486, 3.258, 11.207], [6.773, 4.622, 12.931], [7.888, 9.552, 9.694], [5.678, 10.124, 13.536], [6.121, 4.678, 10.224], [5.386, 9.68, 10.912], [5.848, 6.997, 9.123], [1.526, 3.075, 7.227], [8.261, 9.441, 5.496], [9.376, 2.867, 11.873], [1.726, 1.472, 7.162], [9.988, 6.659, 12.119], [0.828, 6.836, 11.282], [8.939, 3.014, 6.142], [4.393, 4.19, 7.169], [9.164, 0.213, 7.619], [5.529, 4.785, 6.11], [3.742, 1.121, 10.336], [5.599, 0.946, 6.324], [9.341, 0.075, 6.001], [9.432, 9.34, 11.598], [7.541, 5.536, 7.68], [2.897, 3.779, 6.563], [4.297, 3.959, 15.338], [0.413, 10.182, 5.739], [8.28, 0.438, 8.939], [2.074, 7.306, 12.249], [4.138, 5.215, 8.402], [7.196, 8.347, 6.128], [-0.151, 3.434, 10.714], [7.129, 8.23, 12.013], [0.98, -0.01, 10.422], [10.051, 0.25, 11.106], [1.529, 9.194, 9.586], [5.174, 2.83, 11.747], [1.435, 9.415, 7.979], [3.192, 10.084, 6.091], [8.231, 4.339, 5.439], [10.05, 1.371, 12.291], [5.116, 2.912, 7.865], [6.744, 0.899, 8.654], [8.323, 7.069, 9.954], [7.1, 5.345, 6.12], [7.702, 2.66, 7.166], [7.386, 6.855, 8.624], [3.048, 9.041, 10.088], [7.171, 6.848, 5.44], [1.323, 3.933, 10.292], [5.007, 5.74, 9.668], [3.648, 2.168, 11.564], [7.83, 2.907, 11.356], [4.231, 10.133, 9.909], [8.239, 8.477, 10.837], [5.741, 9.039, 12.37], [1.708, 10.411, 6.723], [7.702, 8.119, 7.657], [9.097, 1.572, 5.35], [3.218, 5.049, 14.829], [3.635, 5.421, 13.266], [4.488, 10.1, 8.32], [6.295, 1.896, 7.463], [0.698, 7.904, 10.044], [3.279, 1.622, 13.027], [5.653, 8.899, 6.146], [4.717, 10.113, 6.711], [10.487, 3.394, 6.653], [1.346, 5.504, 10.53], [3.586, 6.705, 12.303], [4.048, 6.208, 10.846], [3.797, 5.711, 23.936], [5.559, 2.337, 20.297], [6.645, 4.038, 19.763], [5.235, 9.214, 22.409], [9.446, 0.297, 19.809], [9.669, 3.619, 13.263], [2.666, 9.151, 19.712], [6.254, 0.51, 19.629], [1.481, 7.532, 19.78], [9.821, 0.178, 17.84], [8.036, 1.678, 19.525], [4.823, 9.006, 16.182], [1.355, 5.713, 23.884], [-0.015, 2.214, 22.404], [9.047, 9.213, 23.936], [4.121, 0.464, 22.118], [7.931, 9.504, 19.994], [1.39, 5.883, 16.842], [0.311, 1.955, 20.212], [9.37, 7.464, 22.121], [4.121, 8.942, 18.145], [4.122, 7.462, 22.122], [6.232, 9.569, 18.116], [9.371, 3.964, 22.12], [9.26, 5.723, 18.705], [1.355, 2.214, 23.877], [0.226, 4.414, 17.995], [7.901, 3.962, 23.513], [5.238, 2.213, 22.414], [4.106, 5.704, 18.786], [9.047, 5.713, 23.935], [6.817, 7.822, 19.723], [0.022, 5.638, 20.301], [4.121, 3.962, 22.121], [1.396, 0.461, 21.922], [5.342, 9.154, 20.346], [-0.014, 5.714, 22.41], [1.355, 9.217, 23.882], [2.649, 3.961, 23.51], [6.606, 2.216, 23.892], [6.649, 3.959, 21.929], [4.461, 1.06, 15.645], [1.44, 4.014, 19.687], [6.222, 0.028, 16.291], [6.648, 0.468, 21.929], [0.19, 9.23, 20.288], [6.648, 7.463, 21.928], [3.796, 9.212, 23.933], [2.649, 0.461, 23.507], [7.771, 5.988, 19.992], [5.235, 5.712, 22.411], [1.685, 1.095, 17.95], [2.65, 7.462, 23.511], [6.606, 9.216, 23.882], [5.316, 7.273, 18.434], [1.399, 3.965, 21.923], [2.36, 9.537, 16.787], [7.9, 7.462, 23.512], [9.049, 2.212, 23.933], [9.37, 0.462, 22.118], [8.212, 7.414, 17.828], [2.872, 2.607, 19.789], [3.796, 2.21, 23.936], [2.547, 5.706, 20.125], [0.297, 7.09, 18.158], [2.277, 0.705, 19.912], [6.606, 5.714, 23.884], [6.284, 1.515, 17.699], [5.33, 5.544, 20.366], [1.398, 7.463, 21.927], [-0.014, 9.213, 22.408], [7.901, 0.463, 23.512], [-0.499, 6.317, 15.765], [0.027, 1.755, 15.964], [4.533, 7.955, 12.794], [5.345, 4.207, 18.23], [5.513, 2.422, 14.191], [8.88, 7.968, 16.216], [4.048, 2.462, 17.608], [8.015, 9.554, 16.091], [0.845, 0.097, 16.596], [-0.035, 8.964, 15.99], [1.519, 0.286, 14.818], [7.795, 7.312, 14.95], [1.104, 2.396, 14.09], [8.539, 2.225, 17.178], [8.765, 5.715, 13.7], [7.234, 1.682, 15.319], [1.709, 4.386, 15.012], [3.49, 9.676, 14.616], [2.957, 6.444, 15.596], [4.12, 0.463, 18.856], [2.664, 4.488, 17.829], [2.77, 7.188, 18.068], [8.066, 4.145, 18.252]]}, "notes_on_the_results": {"known_limit": "Where our DFT code holds a lanthanide's 4f shell in the core, it uses pslibrary's PAW files with an added f projector. That projector was set by agreement with VASP, so a repeat in VASP isn't wholly independent. "}, "run_times": ["melt and quench of 2 cells with the learned potential PET-MAD, 64 runs (167 atoms): 3,200 to 5,192 s each on 4 vCPUs (AMD EPYC, Intel Xeon).", "r²SCAN relaxation in our DFT code, 128 runs (167 atoms): 168 to 844 s each on 16 vCPUs (AMD EPYC, Intel Xeon).", "HSE06 single point in our DFT code, 4 runs (167 atoms): 476 to 1,114 s each on 16 vCPUs (AMD EPYC, Intel Xeon)."]}